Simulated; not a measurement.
{"material": "amorphous In₃₈Al₂₉Sn₁₇Ga₁₆ oxide", "nominal_atomic_percent": {"Al": 11.22, "Ga": 6.19, "In": 14.7, "O": 61.32, "Sn": 6.58}, "how_its_cells_were_made": "The learned potential PET-MAD-S 1.6 cooled 6 melts of about 100 atoms (starting temperature 3200 to 3800 K) at 70 to 83 K/ps, with its pressure corrected to DFT's, to 45% of their starting temperature, and then to 300 K in a few ps. VASP, in r²SCAN+rVV10 without spin, then relaxed each glass's atoms and volume at 0 K. Springs kept the hot anions from pairing. So fast a quench leaves more disorder than a real glass has, and the composition may really crystallise or unmix.", "cell": "Number 1 of 6. One cell's values scatter about the glass's.", "atoms_in_the_cell": {"Al": 11, "Ga": 6, "In": 15, "O": 62, "Sn": 7}, "structure": {"method": "A learned potential's quench, last relaxed in r²SCAN+rVV10 by our DFT code.", "cubic_cell_side_angstrom": 10.778, "positions_angstrom": {"Al": [[7.74, 6.46, 3.94], [1.53, 9.11, 7.1], [6.71, 6.72, 10.31], [6.14, 4.85, 2.27], [4.36, 8.52, 5.47], [3.86, 4.43, 0.1], [0.7, 2.23, 3.73], [1.64, 9.22, 10.33], [5.99, 1.46, 1.8], [4.67, 5.13, 8.4], [3.67, 7.52, 10.74]], "Ga": [[8.17, 4.03, 0.7], [1.87, 5.66, 9.32], [1.14, 3.02, 6.42], [5.23, 5.45, 5.32], [9.41, 4.44, 5.74], [0.75, 10.66, 4.64]], "In": [[0.42, 1.07, 8.93], [3.44, 3.48, 3.27], [10.02, 8.06, 5.49], [7.27, 7.0, 7.23], [8.9, 9.26, 9.06], [10.48, 5.39, 2.96], [4.07, 0.13, 3.69], [5.1, 8.2, 2.41], [8.4, 2.73, 3.21], [6.38, 10.38, 7.11], [3.44, 0.68, 7.22], [6.32, 2.33, 9.22], [9.04, 1.27, 6.47], [6.03, 2.71, 5.74], [0.5, 3.08, 0.67]], "O": [[4.87, 0.47, 8.65], [6.88, 6.13, 5.44], [2.91, 5.46, 7.78], [9.47, 6.1, 4.74], [1.94, 1.94, 7.69], [1.52, 9.48, 1.4], [4.39, 4.56, 1.73], [6.98, 1.67, 7.37], [0.11, 7.15, 1.89], [5.29, 10.2, 1.66], [9.3, 2.65, 1.37], [5.68, 8.5, 6.68], [8.01, 4.96, 2.95], [1.48, 9.93, 8.68], [1.8, 7.39, 10.2], [6.1, 6.22, 8.71], [6.82, 5.4, 0.64], [6.71, 3.14, 1.76], [6.23, 1.1, 0.07], [8.05, 3.01, 5.24], [0.5, 4.77, 6.48], [5.37, 4.06, 4.1], [10.29, 3.62, 4.03], [5.21, 4.35, 6.85], [10.45, 0.82, 3.18], [8.87, 8.26, 7.24], [2.17, 0.92, 4.06], [7.98, 10.55, 5.57], [1.15, 7.49, 6.54], [6.09, 6.54, 3.04], [1.56, 6.21, 3.89], [3.5, 9.24, 10.26], [2.11, 4.35, 10.68], [9.9, 2.98, 7.13], [0.27, 1.67, 5.42], [7.03, 1.05, 3.21], [4.4, 1.78, 2.52], [5.67, 9.39, 4.18], [3.96, 5.97, 9.98], [7.99, 3.59, 9.66], [2.54, 3.8, 5.21], [8.6, 9.87, 1.86], [1.52, 3.16, 2.48], [9.87, 5.05, 0.79], [4.82, 0.97, 5.65], [0.37, 9.01, 3.83], [4.75, 3.67, 9.52], [3.34, 7.32, 1.68], [5.54, 7.92, 0.19], [8.39, 7.32, 10.08], [3.33, 8.86, 3.88], [8.3, 8.16, 4.06], [9.35, 0.38, 8.38], [0.23, 9.95, 6.26], [6.86, 9.58, 9.08], [8.57, 5.25, 7.25], [10.47, 9.0, 10.48], [0.56, 0.87, 0.25], [3.13, 9.52, 6.46], [10.78, 5.88, 9.13], [0.12, 3.07, 9.46], [3.92, 6.73, 5.44]], "Sn": [[10.25, 6.92, 0.02], [5.37, 10.06, 10.36], [1.79, 7.96, 2.82], [2.09, 5.82, 5.85], [7.61, 9.97, 3.67], [9.57, 4.27, 8.63], [10.47, 10.38, 1.56]]}}, "density": {"method": "The volume that VASP's r²SCAN+rVV10 gave after the learned potential's quench.", "known_error": "It was 4% from the measured density (root mean square) in 45 oxide glasses and dense films.", "g_per_cm3": 5.65}, "thermal_conductivity": {"method": "Calculated by the harmonic theory of Allen and Feldman, in r²SCAN+rVV10 without spin, by our plane-wave PAW DFT code. That relaxed the cell's atoms again at its volume, to 0.003 eV/Å, and found its force constants by perturbation theory, at 500 eV and Γ. They were interpolated to 4×4×4 wavevectors, with the long-ranged forces of the Born charges. A mode's diffusivity sums its couplings to the others by the heat flux, and we gave that sum's delta function a Gaussian's standard deviation of 1.2 meV, which is four spacings of the lower half of the modes. The modes have Bose–Einstein statistics, and the structure is frozen at every temperature. Anharmonicity, the long free paths of sound waves, any electrons' heat and a film's interfaces are left out.", "known_error": "It usually reads low, and it failed its check on films. For about 55 bulk oxide glasses at room temperature, it gave a median 0.8 of the measured value, and 0.65 to 1.1 for eight in ten. About a quarter of those were measured as diffusivities, which we multiplied by our own heat capacities. For 19 oxide and nitride films the median was 0.8 too, but that range was 0.5 to 1.6, and it predicted the changes between one laboratory's films no better than assuming none. In–Zn and In–Ga–Zn oxides read 0.45 to 0.75, and no oxide of Hf or Zr could be checked. Other temperatures are nearly unchecked, and the cold values can be much lower still, as Si₃N₄'s was at 100 K.", "at_300_k_w_per_m_k": 0.796, "along_x_y_and_z_at_300_k_w_per_m_k": [0.808, 0.772, 0.81], "by_temperature_w_per_m_k": {"100 K": 0.414, "150 K": 0.561, "200 K": 0.667, "250 K": 0.742, "300 K": 0.796, "400 K": 0.864, "500 K": 0.902, "600 K": 0.925}}, "dielectric_response": {"method": "Perturbation theory in r²SCAN+rVV10 by our DFT code, on a shifted 2×2×2 mesh, with the ions' part from the harmonic modes at Γ. One soft mode can dominate that part in a cell.", "known_error": "These weren't themselves checked against measurements. In 356 oxide cells both constants were a median 2% above those of a method in VASP, whose static constant erred by about 25% against measured oxides. That one was 1.6 to 1.8 times too high for five of nine films with much La or Zr, and only 0.4 to 0.6 of the four highest measured constants, those of Nb₂O₅, SrTa₂O₆, LaLuO₃ and a bismuth borate.", "electronic_dielectric_constant": 3.78, "static_dielectric_constant": 12.5, "mean_born_charges_e": {"Al": 2.91, "Ga": 2.98, "In": 3.21, "O": -2.04, "Sn": 4.0}}, "run_times": ["r²SCAN+rVV10 relaxation, perturbation theory with a field and Allen–Feldman sums in our DFT code (101 atoms): 528 s on 16 vCPUs (AMD EPYC)."]}